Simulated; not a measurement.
{"formula": "SrMgIrO6", "space_group": "P312", "property": "band gap", "method": {"name": "HSE06, without phonons or spin–orbit coupling", "program": "dft", "known_error": "In our one test on a magnet of a 4d or 5d metal HSE06's gap was about 2 eV wider than the measured one, and in 44 magnetic insulators of 3d metals it missed by 0.7 eV on average."}, "notes": ["The least direct gap is taken within one spin.", "HSE06's band edges were sought on its k-mesh, at points where the ground state's bands lie at or near their edges, and where its own levels pointed to a narrower gap. So a place that symmetry doesn't fix is usually taken from those bands, and is only rough.", "HSE06 with spin–orbit coupling isn't set up here for magnets.", "Spin–orbit coupling, which is left out, may change this gap.", "An atomic sphere holds only a third to three quarters of a 4d or 5d ion's spin.", "Coordinates of k are in the reciprocal axes of the conventional cell.", "The remaining notes are on the crystal's structure and ground state.", "Without a U, r²SCAN can turn an insulating oxide or halide with moments into a metal.", "The magnetic orders were compared without spin–orbit coupling, which is strong on Ir, and can change which is lowest.", "r²SCAN can give a metal moments that are too large, or that the real one lacks, and can choose the wrong order."], "caution": "Some of these results are doubtful; see the notes after them.", "values": {"band_gap_eV": 0.73, "gap_type": "indirect", "valence_top_at": "near k = (0.35, 0.3, 0.44)", "conduction_bottom_at": "M", "least_direct_gap_eV": 0.83, "least_direct_gap_at": "near k = (0.35, 0.3, 0.37)", "band_gap_with_spin_orbit_eV": null, "sizes_of_the_largest_moments_within_atomic_spheres_μB": {"Ir": 0.35}}, "structure": {"cell": {"a": 5.207, "c": 5.3}, "sites": [["Sr", "1a", 0, 0, 0], ["Mg", "1d", "1/3", "2/3", 0.5], ["Ir", "1f", "2/3", "1/3", 0.5], ["O", "6l", 0.387, 0.0261, 0.7005]], "relaxed_in": "r²SCAN", "starting_structure": "a calculated one from the Alexandria database"}, "ground_state": {"method": "r²SCAN", "program": "dft", "energy_above_hull_meV_per_atom": 167, "band_gap_eV": 0.0, "band_gap_with_spin_orbit_eV": 0.0, "magnetic_order": "ferromagnetic", "kind_of_order_is_decided_in_this_method": false}, "notes_on_the_results": {"notes": ["Both edges belong to the majority spin.", "HSE06 can hold up moments and open a false gap in a compound of a 4d or 5d metal that is really a metal, as many ruthenates and molybdates are.", "The structure was relaxed as a metal's, since r²SCAN leaves it no gap.", "The remaining notes are on the crystal's structure and ground state.", "The magnetic order is undecided, since the lowest states are too close to rank with confidence.", "The Ir ions lie on a symmetry axis and, by a rough count from the net moment, may have their d level partly filled. Uniform strains that split it led to no clearly lower state, but no run started from a Jahn–Teller distortion that alternates from ion to ion. So r²SCAN could have missed a gap that needs such a distortion, or an order of the orbitals or charges.", "Spin–orbit coupling takes the ground state's density of states at the Fermi level from 0.30 to 0.40 per eV per atom."]}, "run_times": {"this_property": ["HSE06 single point with band energies, 4 runs (9 atoms, 5×5×5 k-mesh, spin-polarised): from 59 s (bands at 14 k-points) to 83 s (bands at 11 k-points) on 16 vCPUs, summing to 4.6 min.", "PBEsol+U single point, 4 runs (9 atoms, 3×3×3 k-mesh, spin-polarised): 4 to 7 s each on 4 vCPUs (AMD EPYC), summing to 22 s.", "PBEsol+U search for the lowest filling of the orbitals (9 atoms, 3×3×3 k-mesh, spin-polarised, light settings): 20 s on 4 vCPUs (AMD EPYC).", "Together these used 76 vCPU-minutes."]}}